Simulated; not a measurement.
{"formula": "YFe2B6", "space_group": "Immm", "property": "magnetocrystalline anisotropy and orbital moments", "method": {"name": "r²SCAN with spin–orbit coupling, in the projected form, by second variation, summed by tetrahedra", "program": "dft", "known_error": "On 20 ferromagnetic metals in our tests, given their measured structures and orders, it had the measured easy direction for 16 and the anisotropy constant within a factor of two for 10, but another order can reverse its sign. r²SCAN has no unique form for spins that can tilt. On 60 random magnets with small cells, in the DFT code but with smearing, older PAW data and coarser k-meshes, the spin–orbit part in its multicollinear form, which we trust less, differed from the projected form's by a median of 21%, and had the other sign for 6. In the projected form, second variation came within 10% of self-consistent runs for 56 of the 58 of those that had both."}, "notes": ["The anisotropy is for 0 K, and includes the dipolar energy. We haven't tested the orbital moments against measurements.", "The remaining notes are on the crystal's structure and ground state.", "r²SCAN puts the magnetic metals Cr, Fe and Co too low in energy beside many of their compounds, so one that has been made can seem unstable, most of all where that element is among its competing phases.", "r²SCAN can give a metal moments that are too large, or that the real one lacks, and can choose the wrong order."], "caution": "The crystal's structure or ground state is in some doubt; see the notes after the results.", "structure": {"cell": {"a": 3.089, "b": 6.306, "c": 8.222}, "sites": [["Y", "2a", 0, 0, 0], ["Fe", "4j", 0.5, 0, 0.3429], ["B", "4h", 0, 0.1441, 0.5], ["B", "8l", 0, 0.2383, 0.3051]], "relaxed_in": "r²SCAN", "starting_structure": "a calculated one from the Alexandria database"}, "values": {"anisotropy_constant_MJ_per_m3": 0.13, "anisotropy_energy_meV_per_magnetic_atom": 0.033, "easy_axis": "[0 1 −0.39]", "hard_axis": "[023]", "direction_is_clear_of_the_k_point_error": true, "orbital_moments_μB": {"spins along [0 1 −0.39]": {"Fe": 0.022}, "spins along a": {"Fe": 0.022}}}, "ground_state": {"method": "r²SCAN", "program": "dft", "energy_above_hull_meV_per_atom": 34, "magnetic_order": "antiferromagnetic"}, "notes_on_the_results": {"notes": ["In the calculated order, spins are parallel out to 3.09 Å, and opposed in half of the Fe–Fe pairs at 3.83 Å and in none at 4.03 Å. The real crystal's pattern can be another.", "Spin–orbit coupling is added to the collinear state by second variation. In r²SCAN the spin moments within atomic spheres are Fe ±1.52 μB.", "The easiest direction is [0 1 −0.39]. Spins along a cost 0.0329 meV per magnetic atom more, and along [023], the hardest, 0.2413. The barrier between the first two is K = 0.132 MJ/m³, to within about 0.007 from the k-points and how they are summed. The order has less symmetry than the crystal, and this is for the domain whose spins are reversed by the shortest step along [1 1 −1] and kept by that along [111].", "In meV per magnetic atom, the energy along a less that along [0 1 −0.39] is made of +0.058 from spin–orbit coupling in second variation with smearing, +0.003 from removing the smearing and −0.028 from the dipolar fields between the atoms (without a sample's shape). Half the change in each element's spin–orbit energy is Y +0.003, Fe +0.054, B +0.000. That splits what two elements cause together equally between them, and would add up to the first part if second order were exact.", "Orbital moments are means over a site's atoms, projected on orthogonalised (Löwdin) atomic orbitals, in second variation, and positive where parallel to the atom's spin.", "The dipolar part is summed over the spin density of the run without spin–orbit coupling. It leaves out each atom's field on itself, taking an atom to be all the points that lie nearest to it. With touching spheres as the atoms, it would be −0.029 meV per magnetic atom, in place of −0.028.", "In its projected form, r²SCAN sees the spin density only along the direction that is being tested, so a tilt of the spins away from that direction has no exchange field.", "The finest k-mesh has 1,920 points. The directions' energies are summed on it by tetrahedra, which have no smearing but converge more slowly with the k-mesh. The density, the spin and orbital moments and the elements' shares have a Gaussian smearing of 0.1 eV. The PAW data and the cutoff, of 561 eV, are the defaults of the DFT code.", "The remaining notes are on the crystal's structure and ground state.", "In its magnetic order, a distortion shifts atoms by up to 0.01 Å, which is averaged out in the structure that is given."]}, "run_times": {"this_property": ["r²SCAN single point (18 atoms, 240 k-points, spin-polarised): 36 s on 4 vCPUs (Intel Xeon).", "NumPy and SciPy, dipolar sum over the spin density: 11 s on 4 vCPUs (Intel Xeon).", "r²SCAN single point with force-theorem magnetic anisotropy, continued from the converged state (18 atoms, 240 k-points, 1,920-point k-mesh for the non-self-consistent bands, spin-polarised): 7.9 min on 4 vCPUs (Intel Xeon).", "Together these used 35 vCPU-minutes."]}}